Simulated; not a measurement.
{"formula": "Ba6AuP3", "space_group": "P2_1/m", "property": "effective masses", "method": {"name": "r²SCAN+rVV10 without spin–orbit coupling or phonons, as the bare bands' conductivity masses, averaged over each edge's carriers at 300 K", "program": "The DFT code and BoltzTraP2 26.3.1"}, "notes": ["A carrier's mass is the harmonic mean over directions.", "The distance to the next band is the least at one k-point, among the states within 0.1 eV of the edge.", "Spin–orbit coupling on its heavy atoms can change the masses markedly.", "Coordinates of k are in the reciprocal axes of the conventional cell."], "caution": "Some of these results are doubtful; see the notes after them.", "values": {"electron_mass_mₑ": 0.84, "electron_masses_by_direction_mₑ": {"at 9° from [101]": 0.51, "along b": 0.89, "at 12° from [10−1]": 2.1}, "electron_density_of_states_mass_mₑ": 1.2, "effective_density_of_conduction_states_at_300_K_per_cm3": 3.3e+19, "conduction_bottom_at": "near k = (0.25, 0, 0.25)", "distance_to_the_next_conduction_band_eV": 0.0, "hole_mass_mₑ": 1.3, "hole_masses_by_direction_mₑ": {"along c": 0.67, "along b": 2.1, "normal to the bc plane": 3.0}, "hole_density_of_states_mass_mₑ": 3.5, "effective_density_of_valence_states_at_300_K_per_cm3": 1.7e+20, "valence_top_at": "near k = (0.13, 0.1, −0.2)", "distance_to_the_next_valence_band_eV": 0.01}, "structure": {"cell": {"a": 12.753, "b": 4.726, "c": 13.513, "beta": 108.76}, "sites": [["Ba", "2e", 0.0275, 0.25, 0.391], ["Ba", "2e", 0.0961, 0.25, 0.9371], ["Ba", "2e", 0.3793, 0.25, 0.5475], ["Ba", "2e", 0.5835, 0.25, 0.9127], ["Ba", "2e", 0.6874, 0.25, 0.2439], ["Ba", "2e", 0.7604, 0.25, 0.7163], ["Au", "2e", 0.4452, 0.25, 0.3148], ["P", "2e", 0.0694, 0.25, 0.1703], ["P", "2e", 0.3375, 0.25, 0.9156], ["P", "2e", 0.8173, 0.25, 0.4918]], "relaxed_in": "r²SCAN+rVV10", "starting_structure": "a calculated one from the Alexandria database"}, "ground_state": {"method": "r²SCAN+rVV10", "program": "dft", "energy_above_hull_meV_per_atom": 71, "magnetic_order": "none"}, "notes_on_the_results": {"notes": ["The gap of these bands, 0.12 eV, is well under HSE06's with spin–orbit coupling, 0.27, so their edges may be other states than the real ones, or have other shapes.", "The remaining notes are on the crystal's structure and ground state.", "In r²SCAN+rVV10, a gap as narrow as this crystal's is often half the real one, or less."], "on_the_method": {"known_error": "These bands' gap is far from HSE06's, which our tests don't cover, and a light band's mass can then be off by a factor of two or more."}}, "run_times": {"this_property": ["r²SCAN+rVV10 single point with band energies, 7 runs (20 atoms, 36 k-points): from 8 s (bands at 2 k-points) to 2.2 min (bands at 249 k-points) on 16 vCPUs, summing to 7.6 min.", "BoltzTraP2, band interpolation and Boltzmann transport (20 atoms, 8 bands, 689 irreducible k-points): 18 s on 4 vCPUs (AMD EPYC).", "Together these used 2.0 vCPU-hours."]}}